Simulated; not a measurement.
{"formula": "NaCuZn2Cl6", "space_group": "C2/c", "property": "effective masses", "method": {"name": "r²SCAN+rVV10 without spin–orbit coupling or phonons, as the bare bands' conductivity masses, averaged over each edge's carriers at 300 K", "program": "The DFT code and BoltzTraP2 26.3.1", "known_error": "We have no test on bands as narrow as its holes', whose masses depend strongly on the functional, and whose real carriers often hop as small polarons, while in our tests the electrons' masses of 12 semiconductors were 8% off HSE06's."}, "notes": ["A carrier's mass is the harmonic mean over directions.", "The distance to the next band is the least at one k-point, among the states within 0.1 eV of the edge.", "A density-of-states mass gives the effective density of states at 300 K, and can lie under the conductivity mass where a band isn't parabolic.", "Values are capped at 50 mₑ. A heavier mass is only rough, and the interpolation's noise can make it far too light.", "The remaining notes are on the crystal's structure and ground state.", "r²SCAN binds monovalent Cu in halides too weakly against divalent Cu and the metal, by 0.3 to 0.5 eV for each Cu atom in our tests against measurement. So it makes the real CuCl, CuBr and CuI unstable, and halides with less Cu too stable.", "r²SCAN+rVV10 puts Cu's and Ag's filled d levels too high, so such a compound's gap is typically 1 to 2 eV too narrow, and can close."], "values": {"electron_mass_mₑ": 0.43, "electron_masses_by_direction_mₑ": {"at 27° from the normal to the ab plane": 0.37, "across that direction": 0.46}, "electron_density_of_states_mass_mₑ": 0.42, "effective_density_of_conduction_states_at_300_K_per_cm3": 6.8e+18, "conduction_bottom_at": "Γ", "distance_to_the_next_conduction_band_eV": 1.21, "hole_mass_mₑ": 25, "hole_masses_by_direction_mₑ": {"at 20° from c": 13, "at 8° from [101]": 35, "along b": "over 50"}, "hole_density_of_states_mass_mₑ": 15, "effective_density_of_valence_states_at_300_K_per_cm3": 1.5e+21, "valence_top_at": "Γ", "distance_to_the_next_valence_band_eV": 0.0}, "structure": {"cell": {"a": 12.627, "b": 11.615, "c": 6.708, "beta": 109.09}, "sites": [["Na", "4e", 0, 0.1119, 0.25], ["Cu", "4e", 0, 0.7782, 0.25], ["Zn", "8f", 0.1886, 0.4218, 0.2252], ["Cl", "8f", 0.1225, 0.2517, 0.0711], ["Cl", "8f", 0.1222, 0.0745, 0.6562], ["Cl", "8f", 0.1268, 0.4231, 0.5127]], "relaxed_in": "r²SCAN+rVV10", "starting_structure": "a calculated one from the Alexandria database"}, "ground_state": {"method": "r²SCAN+rVV10", "program": "dft", "energy_above_hull_meV_per_atom": 38, "magnetic_order": "none"}, "notes_on_the_results": {"notes": ["Holes, whose edge lies at Γ: 12.9 mₑ at 20° from c, 34.7 at 8° from [101] and 74 along b, with a harmonic mean of 25.0. Their density-of-states mass, with all bands and valleys, is 15.4 mₑ. At the edge's own wavevector, the next band lies 0.06 eV lower. Among the states within 0.1 eV of the edge, that vertical distance falls to zero."]}, "run_times": {"this_property": ["r²SCAN+rVV10 single point with band energies, 6 runs (20 atoms, 24 k-points): from 12 s (bands at 48 k-points) to 38 s (bands at 320 k-points) on 16 vCPUs (Intel Xeon), summing to 2.6 min.", "r²SCAN+rVV10 single point with band energies (20 atoms, 24 k-points, bands at 1 k-point): 24 s on 4 vCPUs (Intel Xeon).", "BoltzTraP2, band interpolation and Boltzmann transport (20 atoms, 6 bands, 317 irreducible k-points): 13 s on 4 vCPUs (AMD EPYC).", "Together these used 45 vCPU-minutes."]}}